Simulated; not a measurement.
{"formula": "K2TiF6", "space_group": "P6_3mc", "property": "electric field gradients and quadrupole couplings", "method": {"name": "r²SCAN", "program": "dft", "known_error": "In our tests on 74 crystals, 83 quadrupole couplings of various elements lay typically 10% from the measured ones, and within 25% four times in five, though small ones can be far off."}, "notes": ["The gradients are for atoms at rest. Vzz is the tensor's principal value of largest size. A coupling is the size of eQVzz/h, for the isotope's tabulated quadrupole moment Q (Stone, IAEA, INDC(NDS)-0833, 2021). A site's number counts its element's sites in the structure's order.", "The remaining notes are on the crystal's structure and ground state.", "The gap of a halide in r²SCAN is typically 25 to 35% too narrow, by our tests."], "structure": {"cell": {"a": 5.784, "c": 9.248}, "sites": [["K", "2a", 0, 0, 0], ["K", "2b", "1/3", "2/3", 0.2263], ["Ti", "2b", "1/3", "2/3", 0.8389], ["F", "6c", 0.1758, 0.8242, 0.731], ["F", "6c", 0.4837, 0.5163, 0.9595]], "relaxed_in": "r²SCAN", "starting_structure": "a calculated one from the Materials Cloud three-dimensional crystals database, as copied in the data set Massive Atomic Diversity"}, "values": {"sites": {"K1": {"Vzz_1e21_V_per_m2": 0.0}, "K2": {"Vzz_1e21_V_per_m2": -0.47, "asymmetry": 0.0, "isotope": "39K", "quadrupole_coupling_size_MHz": 0.692, "highest_NQR_line_MHz": 0.346}, "Ti": {"Vzz_1e21_V_per_m2": 0.86, "asymmetry": 0.0, "Vzz_axis": "along c", "isotope": "49Ti", "quadrupole_coupling_size_MHz": 5.15, "highest_NQR_line_MHz": 1.1}, "F1": {"Vzz_1e21_V_per_m2": 3.93, "asymmetry": 0.38}, "F2": {"Vzz_1e21_V_per_m2": 3.57, "asymmetry": 0.1}}}, "ground_state": {"method": "r²SCAN", "program": "dft", "energy_above_hull_meV_per_atom": 11, "magnetic_order": "none"}, "notes_on_the_results": {"notes": ["At K1, Vzz is under 0.005 in size, and is counted as zero.", "The remaining notes are on the crystal's structure and ground state.", "The crystal lies 11 meV per atom above another structure of this formula, a measured one (COD 2310962) in space group P-3m1."]}, "run_times": {"this_property": ["r²SCAN single point with electric field gradients (18 atoms, 196 k-points): 21 s on 4 vCPUs (AMD EPYC)."]}}